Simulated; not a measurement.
{"formula": "K2Y2PaSe6", "space_group": "C2/m", "property": "Bader charges", "method": {"name": "r²SCAN+rVV10, with Bader's analysis of the density", "program": "our DFT code", "known_error": "In our tests on over 100 crystals, our DFT code's and VASP's mean charges of an element differed by 0.01 e in the median, and by about 0.3 e at most, in perchlorates, where our DFT code's match a calculation with all the electrons."}, "notes": ["A Bader charge is not an oxidation state: in a salt it's usually smaller, and in an alloy it also counts how the atoms share the space.", "Our own script averages the atoms' charges, and gives any maximum of the density on a bond between two like atoms of a non-metal or metalloid to those atoms.", "The values leave out spin–orbit coupling.", "The remaining notes are on the crystal's structure and ground state.", "Few compounds of Pa have been made, so a missing competing phase is likelier than usual.", "A partly filled 5f shell has several states in r²SCAN, and a calculation can end in one that is up to 0.1 eV per atom above the lowest, with another gap and another ranking of the magnetic orders.", "r²SCAN puts the filled 5f levels of protactinium too high and the empty ones too low, so the real gap may be much wider than r²SCAN's.", "With spin–orbit coupling a gap in r²SCAN+rVV10 is usually too narrow, so it needn't be nearer the real one than the gap without.", "r²SCAN+rVV10 can choose the wrong magnetic order, or give one to a crystal that really has none."], "caution": "The crystal's structure or ground state is in some doubt; see the notes after the results.", "values": {"mean_charges_e": {"K": 0.82, "Y": 1.97, "Pa": 2.11, "Se": -1.28}, "mean_basin_volumes_Å3": {"K": 22.2, "Y": 15.3, "Pa": 21.3, "Se": 40.0}}, "structure": {"cell": {"a": 7.205, "b": 12.474, "c": 8.041, "beta": 107.48}, "sites": [["K", "4g", 0, 0.1675, 0], ["Y", "4h", 0, 0.3335, 0.5], ["Pa", "2c", 0, 0, 0.5], ["Se", "4i", 0.2637, 0, 0.2948], ["Se", "8j", 0.2348, 0.1664, 0.7053]], "relaxed_in": "r²SCAN+rVV10", "starting_structure": "a calculated one from the Alexandria database"}, "ground_state": {"method": "r²SCAN+rVV10", "program": "our DFT code", "energy_above_hull_meV_per_atom": 14, "magnetic_order": "ferromagnetic", "kind_of_order_is_decided_in_this_method": false}, "notes_on_the_results": {"notes": ["The basins leave out 2% of the cell, where the density is under 0.001 electrons per bohr³.", "The remaining notes are on the crystal's structure and ground state.", "The ground state's moments on protactinium are the spins alone, without the orbital moments that spin–orbit coupling brings. The real moments on protactinium, and their order, may be quite different, or they may vanish.", "The magnetic order is undecided, since the lowest states are too close to rank with confidence."]}, "run_times": {"this_property": ["Our DFT code, r²SCAN+rVV10 single point with Bader charges (11 atoms, 108 k-points, spin-polarised): 87 s on 16 vCPUs (Intel Xeon)."]}}